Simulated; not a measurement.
{"step": "MoO2(acac)2* → MoO(acac)2* + O*", "covered_by": "CO*, 9 in the cell, or 5.4 a nm²", "abbreviations": {"acac": "acetylacetonate, C5H7O2"}, "face": "Mo(321)", "about": "Part of a network of reactions for the thermal atomic layer deposition of Mo on itself. The slab was cut from the crystal at rev-vdW-DF2's lattice (a = 3.149 Å), and is 8.2 Å thick, with its lowest 45% of atoms held. It has narrow (110) terraces, between close-packed steps. In rev-vdW-DF2's tests of this slab with Cl, CO and an adatom, a finer k-mesh than the energies' moved an energy of adsorption by up to 0.02 eV (0.9%), a wider cell (where the site was the same) by 0.010 eV (0.5%), and more held layers by 0.007 eV (0.4%), where the percentages are of those energies' mean size.", "method": "Plane-wave PAW DFT in our DFT code. rev-vdW-DF2 made the structures and vibrations, from starts that learned potentials proposed, and r²SCAN+rVV10, optB88-vdW and RPBE are single points on those structures. optB88-vdW is close kin to rev-vdW-DF2, so their agreement shows little. RPBE has no dispersion, so it binds large fragments too weakly, to the slab and to each other. A star marks what is adsorbed. Energies are electronic, with no zero-point energy unless they say so. PET-MAD ran with D3 dispersion. The slab is Mo99, with its lowest 45 atoms held, in a cell of 1.67 nm² by 27.5 Å, with a dipole correction. Its k-mesh is 2×2 shifted for structures and 2×2 shifted for energies, which are extrapolated from a Gaussian smearing of 0.2 eV. Each energy had a search for lower electronic states. rev-vdW-DF2's also tested for a magnet, and the other methods have spin only where it found one. In a bond or a structure the slab's atoms are marked (s) and the layer's (l), and z is from the slab's highest atom under the layer alone. Atoms count as bonded within 1.22 times the sum of their covalent radii plus 0.1 Å, and hollows of different stacking aren't told apart. Wavenumbers are with the slab held still, so by the reduced mass the stretch of a bond to one of its atoms is too low, by up to about half where that atom is much the lighter. The layer is held still too, so the stretch of a heavy atom's bond to one of its light atoms can be several times too low. The layer's copies are spectators, and whatever the equation names is added to them. Every structure has that same count, which stay whole on the slab but are arranged anew, and its energy is taken against the layer alone, as its own search arranged it, which needn't be the lowest way. What is added can squeeze the spectators into the rest of a small cell, which can cost more than on a wide face at this coverage. Only a metal atom that is added, bare or in a complex, may bond to spectators, and not if one of its ligands is their like. Any other bond to one counts as another species, and so as another step. Whether such a layer would form, or last at a process's temperature, isn't tested here. Each reactant and product is at its lowest found, in a cell of its own with the whole layer. But MoO2(acac)2* was sought by landing the free molecule, so a lower form may lie behind a barrier. A path may pass through such a form, and the values still count from the given one.", "the_layer_alone_in_rev-vdW-DF2": {"copies_by_their_bonds": {"C to 4 Mo; O to 1 Mo": 4, "C to 3 Mo; O to 2 Mo": 4, "C to 4 Mo; O to 2 Mo": 1}}, "search": "The learned potential PET-MAD began 18 scans and 40 guesses with the bonds half made, tried tops in 80 further arrangements of the spectators, and refined the lowest. A further search put DFT's top on the clean face among the spectators. DFT tried only the lowest few paths, and a lower one may exist. Moves between sites, of the spectators too, are taken to be faster than the step.", "known_errors": ["Against 15 barriers of small molecules on Ru, Rh, Ir and NiAl, derived from measurements (three are those of functionals that match molecular beams, one of them RPBE), the mean absolute error was 0.41 eV (46% of the mean size) in rev-vdW-DF2, 0.50 (55%) in r²SCAN+rVV10, 0.35 (39%) in optB88-vdW and 0.16 (18%) in RPBE. On average rev-vdW-DF2 put the 7 from the gas 0.56 eV (77%) too low, the 5 splittings on the surface 0.29 eV (31%) too low and the 3 recombinations 0.28 eV (22%) too high. In rev-vdW-DF2, 29 differences between them of over 0.2 eV (0.87 on average) were 58% off, and 86% had the right sign. So rev-vdW-DF2 missed our pass mark (0.2 eV and 25%, with differences under 50% off and 85% right in sign). RPBE met it. Trends between faces are barely tested. No measured case had a halogen, a precursor or a large ligand, or was on Mo or a silicide.", "In all 26 whole reactions that were checked against tabulated enthalpies (of metal halides, carbonyls and RuO₄), all four methods put the way from the gaseous precursor to the film too far uphill, by a mean 1.6 to 1.9 eV a molecule (47% to 57% of the mean size). Their spread doesn't show this error, and how it's shared among the steps is unknown.", "That check is of clean faces. Among spectators only two values were checked, water's binding among O on Ru and CO's barrier to burning among O on Rh (with 0.44 of a layer, against the measured 0.5), and the mean absolute error was 0.18 eV (20% of the mean size) in rev-vdW-DF2, 0.33 (37%) in r²SCAN+rVV10, 0.18 (21%) in optB88-vdW and 0.27 (30%) in RPBE. These are too few for a pass.", "A lower arrangement may exist. A fragment that is no step's reactant has seldom had such a start.", "Of 161 random states and tops on covered faces, a search twice as long from another seed found one lower by over 0.1 eV for 29 (18%), by 1.12 eV at most, and only a higher one for 25. It found one for 1 of the 2 that had none.", "In 14 random cases with no spin in the narrower cells, VASP's r²SCAN+rVV10 gave the saddles' heights over their two ends within 0.008 eV of this program's on average (1.0% of their mean size), and 0.04 eV at worst."], "outcome": "The top is a saddle that was converged on DFT's forces, with a negative curvature along its mode. DFT relaxations from its two sides gave the structures before and after it. Those could stop at 0.05 eV/Å, so either may be a shelf and no true minimum.", "top_above_the_reactants_eV": {"covered": {"rev-vdW-DF2": 0.57, "r²SCAN+rVV10": 0.58, "optB88-vdW": 0.46, "RPBE": 0.29, "range": "0.29 eV, 61% of their mean size (0.12 eV without RPBE)"}, "clean": {"rev-vdW-DF2": 0.14, "r²SCAN+rVV10": 0.14, "optB88-vdW": 0.15, "RPBE": 0.15}}, "top_above_the_free_molecule_eV": {"covered": {"rev-vdW-DF2": -4.38, "r²SCAN+rVV10": -4.88, "optB88-vdW": -4.58, "RPBE": -0.88, "range": "4.00 eV, 109% of their mean size (0.50 eV without RPBE)", "signs": "agree"}, "clean": {"rev-vdW-DF2": -7.03, "r²SCAN+rVV10": -7.86, "optB88-vdW": -6.83, "RPBE": -3.39}}, "rise_of_the_top_from_the_clean_face_eV": {"rev-vdW-DF2": 2.65, "r²SCAN+rVV10": 2.98, "optB88-vdW": 2.25, "RPBE": 2.51, "range": "0.73 eV, 28% of their mean size (0.73 eV without RPBE)", "signs": "agree"}, "entrance": "PET-MAD pressed the molecule through the layer onto the slab and lifted it off in several ways, and DFT relaxed only the highest point of the lowest one or two, with the height of its centre held and springs that keep its bonds from stretching far, which can raise it. A point whose layer then moved by over 0.8 Å is passed over, so the easiest way in may be lower. It lay 3.3 Å from the slab, and at -0.83 eV against the free molecule in rev-vdW-DF2. So no clear barrier over the gas was seen, but the potential may hide one further in. In rev-vdW-DF2 it takes 0.7 eV/Å to hold it there, so it's on a steep slope, and the top lies elsewhere. The layer moved by up to 0.3 Å in that relaxation, so a point further in may lie higher.", "rates": {"about": "By transition-state theory, at kT/h over the highest in free energy of the top and the two sides, with no tunnelling, diffusion or count of equivalent paths. Where two fragments meet, a constant is per site, and is to be multiplied by both coverages. The adsorbate's atoms vibrate harmonically on a rigid slab, with imaginary modes and those under 50 cm⁻¹ raised to that, which understates the entropy of what is loosely bound. They leave out the layer's own vibrations and the entropy of its arrangements. The products apart have no energy here, so no rise to them is counted.", "°C": [200, 300, 400], "forward": {"rev-vdW-DF2_zero_point_change_to_the_top_eV": 0.05, "rev-vdW-DF2_prefactor_over_the_top_at_300_°C_per_s": "4.5e+13", "log10_rate_constant_per_s": {"rev-vdW-DF2": [7.0, 8.2, 9.0], "r²SCAN+rVV10": [6.9, 8.1, 9.0], "optB88-vdW": [8.1, 9.1, 9.8], "RPBE": [9.9, 10.6, 11.1], "range": [3.0, 2.5, 2.1], "range_without_RPBE": [1.2, 1.0, 0.8]}}, "from_the_gas": {"about": "Of an ideal gas that is trapped at every collision, and then either leaves or takes this step, on 15 sites a nm². It assumes a free way to where the path begins, which may be a ready hole in the layer, so the real chance may be orders of magnitude lower.", "collisions_per_site_and_s_at_10_Pa": [4500.0, 4100.0, 3700.0], "log10_chance_per_collision_if_the_way_in_is_free": {"rev-vdW-DF2": [0.0, 0.0, 0.0], "r²SCAN+rVV10": [0.0, 0.0, 0.0], "optB88-vdW": [0.0, 0.0, 0.0], "RPBE": [-0.2, -1.3, -2.3], "range": [0.2, 1.3, 2.3], "range_without_RPBE": [0.0, 0.0, 0.0]}}}, "in_rev-vdW-DF2": {"apart": {"MoO2(acac)2*": "Mo to 6 Mo; O to 2 Mo (×3); C to 1 Mo; C to 3 Mo; H to 1 Mo; C to 2 Mo; O to 3 Mo"}, "along_the_path": {"before": {"eV_against_the_top_on_the_structures_mesh": -0.42, "parting_Mo1–O30_Å": 1.93, "bonded": "Mo to 3 Mo; C to 2 Mo; O to 1 Mo (×2); C to 1 Mo; O to 3 Mo"}, "top": {"eV_against_the_top_on_the_structures_mesh": 0.0, "parting_Mo1–O30_Å": 2.1, "bonded": "Mo to 3 Mo; C to 2 Mo; O to 1 Mo (×2); C to 1 Mo; O to 3 Mo"}, "after": {"eV_against_the_top_on_the_structures_mesh": -0.55, "parting_Mo1–O30_Å": 3.21, "bonded": "Mo to 3 Mo; C to 2 Mo; O to 1 Mo; C to 1 Mo; O to 2 Mo; O to 3 Mo"}}, "at_the_top": {"bonds_to_the_slab_Å": {"Mo1–Mo(s)": [2.7, 2.9, 3.16], "C6–Mo(s)": [2.4, 2.45], "O7–Mo(s)": [2.0], "C8–Mo(s)": [2.42], "O30–Mo(s)": [1.89], "O31–Mo(s)": [2.07, 2.08, 2.11]}, "own_bonds_Å": {"C2–C6": 1.51, "Mo1–O7": 2.11, "C6–O7": 1.41, "C6–C8": 1.45, "C8–C10": 1.43, "C10–C11": 1.5, "Mo1–O15": 2.13, "C10–O15": 1.28, "C16–C20": 1.5, "Mo1–O21": 2.07, "C20–O21": 1.29, "C20–C22": 1.4, "C22–C24": 1.4, "C24–C25": 1.49, "Mo1–O29": 2.07, "C24–O29": 1.29, "Mo1–O30": 2.1, "Mo1–O31": 2.07}, "bader_charge_e": -1.81, "bader_charges_e": {"Mo1": 1.84, "C2": 0.03, "C6": 0.26, "O7": -1.05, "C8": -0.19, "C10": 0.77, "C11": 0.02, "O15": -1.14, "C16": 0.02, "C20": 0.74, "O21": -1.1, "C22": -0.02, "C24": 0.73, "C25": 0.02, "O29": -1.1, "O30": -0.99, "O31": -1.11}, "work_function_eV": {"the_layer_alone": 5.38, "with_it": 4.4}, "wavenumbers_cm-1": "89i 47 56 62 79 85 100 104 111 120 130 140 168 171 180 192 196 213 222 241 252 262 269 278 292 326 370 378 405 408 416 442 448 496 533 544 551 579 584 628 635 645 670 752 774 801 900 936 947 956 975 999 1003 1007 1008 1017 1018 1089 1176 1185 1232 1278 1312 1335 1341 1345 1348 1361 1402 1403 1414 1418 1420 1421 1424 1428 1435 1521 1530 2744 2898 2919 2952 2995 3006 3006 3010 3047 3051 3055 3057 3065 3123", "to_the_nearest_spectators_Å": ["H4–O(l) 2.54", "H9–O(l) 2.72", "H14–C(l) 2.76"], "structure_Å": "Mo1 0.00 0.00 1.47; C2 4.12 -1.11 2.74; H3 5.16 -0.75 2.77; H4 4.10 -2.13 2.35; H5 3.73 -1.13 3.78; C6 3.25 -0.19 1.92; O7 1.96 -0.72 1.77; C8 3.38 1.25 2.05; H9 4.30 1.62 2.51; C10 2.28 2.15 2.07; C11 2.53 3.60 2.33; H12 1.70 4.03 2.91; H13 3.50 3.79 2.79; H14 2.53 4.14 1.35; O15 1.05 1.82 1.87; C16 -0.19 -1.23 5.65; H17 0.39 -2.15 5.47; H18 -0.99 -1.45 6.36; H19 0.50 -0.49 6.08; C20 -0.71 -0.73 4.33; O21 0.20 -0.37 3.50; C22 -2.08 -0.67 4.08; H23 -2.77 -1.04 4.84; C24 -2.63 -0.06 2.94; C25 -4.11 0.03 2.78; H26 -4.39 -0.55 1.89; H27 -4.66 -0.36 3.65; H28 -4.41 1.07 2.60; O29 -1.95 0.47 1.99; O30 -0.99 -1.85 1.43; O31 -0.70 1.31 0.04; Mo(s) -0.28 0.14 -1.67; Mo(s) -0.14 -2.09 -0.24; Mo(s) 2.26 -0.69 -0.21; Mo(s) 4.39 0.66 -0.07; Mo(s) 0.04 2.94 -1.01; Mo(s) -2.45 1.81 -0.97; O(l) 4.49 -4.34 1.15; O(l) 5.70 3.49 1.12; C(l) 0.26 4.81 -0.07"}}, "notes": ["The two faces' tops are bound in unlike ways, so their difference includes a change of path."], "doubts": ["Some of these results are doubtful; see the notes after them."], "notes_on_the_results": {"doubts": ["In rev-vdW-DF2 1 of 5 starts of MoO2(acac)2* on the clean face didn't stay as they were. The lowest of those became MoO(acac)2* + O*, 1.25 eV above the given state, which may be short-lived.", "The top, with the layer, moves an atom of the slab by about 0.99 Å, so it doesn't simply lie on the face as that was cut."]}, "run_times": ["a search for a fragment's layers with the learned potential PET-MAD (161 atoms): 7,889 s on 16 vCPUs (Intel Xeon).", "anneals by molecular dynamics, and relaxations with a learned potential, and not DFT (117 atoms): 109 s on one shared H100.", "relaxations with a learned potential, and not DFT (117 atoms): 2 s on one shared H100.", "rev-vdW-DF2 relaxation of a slab in our DFT code, 5 runs (117 atoms): 179 to 1,000 s each on 16 vCPUs (AMD EPYC, Intel Xeon).", "rev-vdW-DF2 single point on a slab in our DFT code, with a search for lower electronic states, 4 runs (117 to 148 atoms): 89 to 3,399 s each on 16 vCPUs (AMD EPYC, Intel Xeon).", "a search for a fragment's poses with the learned potential PET-MAD (130 atoms): 2,681 s on 16 vCPUs (Intel Xeon).", "a search for a step's saddles with the learned potential PET-MAD, 3 runs (130 to 148 atoms): 1,358 to 3,998 s each on 16 vCPUs (AMD EPYC, Intel Xeon).", "a search for a fragment's poses among spectators with the learned potential PET-MAD (148 atoms): 2,023 s on 16 vCPUs (Intel Xeon).", "rev-vdW-DF2 search for a saddle and its ends in our DFT code, with the learned potential PET-MAD choosing the steps (148 atoms): 2,609 s on 16 vCPUs (AMD EPYC).", "r²SCAN+rVV10 single point on a slab in our DFT code, with a search for lower electronic states, 2 runs (117 to 148 atoms): 290 to 610 s each on 16 vCPUs (AMD EPYC, Intel Xeon).", "optB88-vdW single point on a slab in our DFT code, with a search for lower electronic states, 2 runs (117 to 148 atoms): 87 to 94 s each on 16 vCPUs (AMD EPYC).", "RPBE single point on a slab in our DFT code, with a search for lower electronic states, 2 runs (117 to 148 atoms): 81 to 89 s each on 16 vCPUs (AMD EPYC, Intel Xeon).", "rev-vdW-DF2 force constants of an adsorbate by finite differences in our DFT code, 6 runs (148 atoms): 1,247 to 2,637 s each on 16 vCPUs (AMD EPYC, Intel Xeon)."]}